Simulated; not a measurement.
{"formula": "K5SnAs3", "space_group": "P2_1/c", "property": "Bader charges", "method": {"name": "r²SCAN+rVV10, with Bader's analysis of the density", "program": "our DFT code", "known_error": "In our tests on over 100 crystals, our DFT code's and VASP's mean charges of an element differed by 0.01 e in the median, and by about 0.3 e at most, in perchlorates, where our DFT code's match a calculation with all the electrons."}, "notes": ["Sites are numbered by element in the order of the structure's list, and are given only where an element's atoms differ by 0.05 e or more.", "A Bader charge is not an oxidation state: in a salt it's usually smaller, and in an alloy it also counts how the atoms share the space.", "Our own script averages the atoms' charges, and gives any maximum of the density on a bond between two like atoms of a non-metal or metalloid to those atoms.", "The values leave out spin–orbit coupling."], "caution": "The crystal's structure or ground state is in some doubt; see the notes after the results.", "structure": {"cell": {"a": 9.202, "b": 8.192, "c": 17.691, "beta": 121.12}, "sites": [["K", "4e", 0.0021, 0.1779, 0.4211], ["K", "4e", 0.0646, 0.5065, 0.7598], ["K", "4e", 0.2843, 0.0024, 0.0914], ["K", "4e", 0.3192, 0.1675, 0.741], ["K", "4e", 0.4112, 0.5156, 0.076], ["Sn", "4e", 0.3377, 0.6403, 0.4135], ["As", "4e", 0.0769, 0.744, 0.92], ["As", "4e", 0.3484, 0.7288, 0.2735], ["As", "4e", 0.3582, 0.1891, 0.9359]], "relaxed_in": "r²SCAN+rVV10", "starting_structure": "a measured one from the Crystallography Open Database"}, "values": {"mean_charges_e": {"K": 0.74, "Sn": 0.63, "As": -1.44}, "charges_of_unlike_sites_e": {"As1": -1.53, "As2": -1.52, "As3": -1.28}, "mean_basin_volumes_Å3": {"K": 23.8, "Sn": 25.1, "As": 47.2}}, "ground_state": {"method": "r²SCAN+rVV10", "program": "our DFT code", "energy_above_hull_meV_per_atom": 0, "magnetic_order": "none"}, "notes_on_the_results": {"notes": ["The remaining notes are on the crystal's structure and ground state.", "At its size, the gap in r²SCAN+rVV10 is typically 20 to 40% too narrow, by our tests, and can be under half the real one."]}, "run_times": {"this_property": ["Our DFT code, r²SCAN+rVV10 single point with Bader charges (36 atoms, 36 k-points): 74 s on 16 vCPUs (AMD EPYC)."]}}